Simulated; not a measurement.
{"formula": "BS", "space_group": "R-3m", "property": "point defect", "of": {"defect": "S vacancy"}, "method": {"name": "HSE06 supercell at one k-point, with the atoms held where r²SCAN+rVV10 left them after a search in PBEsol, and corrected for its size", "program": "VASP 6.6.1, with our DFT code for the band gap and the permittivities, and pydefect 0.10.1 for the correction", "known_error": "Seven anion vacancies' levels were 0.5 eV from measured ones on average."}, "notes": ["Charges from +2 to −4 were calculated, in a supercell of 64 atoms whose images lie 9.8 Å apart. There, at one mean-value k-point, away from Γ, VASP relaxed 22 defect structures with PBEsol, and then, with r²SCAN+rVV10, the best at each charge that the defect held. A relaxation stops, often at its first step in the second functional, once it is predicted to gain under 4 meV more in the first or 8 meV in the second, and that gain is counted. One that runs out of steps may have up to 50 meV left. The size correction (after Kumagai and Oba) uses a static permittivity of 4.0 to 7.6 by axis.", "VASP then ran HSE06 on six of the defect's structures and on the perfect cell, with the atoms held. Those are the states that were stable in r²SCAN or might become so, and the hybrid hasn't tested any other charge. The valence-band top is the perfect cell's highest level, moved by r²SCAN's step from its k-point to the true top, and the gap of 3.0 eV is HSE06's by our DFT code.", "Only the nearest neighbours are listed, so longer bonds may be left out.", "The remaining notes are on the crystal's structure and ground state.", "The gap in r²SCAN+rVV10 is typically 20 to 30% too narrow, by our tests."], "caution": "Some of these results are doubtful; see the notes after them.", "values": {"host_band_gap_eV": 2.96, "stable_charges": [1, 0, -2], "transition_levels": [{"charges": "+1/0", "above_valence_band_eV": 0.4, "below_conduction_band_eV": 2.56}, {"charges": "0/-2", "above_valence_band_eV": 1.27, "below_conduction_band_eV": 1.68}]}, "structure": {"cell": {"a": 3.05, "c": 20.446}, "sites": [["B", "6c", 0, 0, 0.0415], ["S", "6c", 0, 0, 0.251]], "relaxed_in": "r²SCAN+rVV10", "starting_structure": "a calculated one from the Open Quantum Materials Database"}, "ground_state": {"method": "r²SCAN+rVV10", "program": "our DFT code", "energy_above_hull_meV_per_atom": 0, "magnetic_order": "none"}, "notes_on_the_results": {"notes": ["As the Fermi level rises through the gap, the defect's charge goes from +1 to 0, then −2. (+1/0) lies 0.40 eV above the valence-band top and 2.56 eV below the conduction-band bottom. (0/−2) lies 1.27 eV above the valence-band top and 1.68 eV below the conduction-band bottom. It takes more than one electron at once (negative U), and there the charge −1 lies 0.50 eV higher.", "Counting from the valence-band top, the study from r²SCAN+rVV10's energies, in the same gap, has (+1/0) at 0.37 eV; (0/−2) at 1.30 eV.", "At a charge of 0, its 3 nearest B (at first 1.95 Å away) move about 0.05 Å outwards. At a charge of +1, with one unpaired electron and 63% of the atoms' spin on three B, its 3 nearest B (at first 1.95 Å away) move about 0.25 Å outwards. At a charge of −2, one B atom nearby moves 1.6 Å, and then has 3 B at 1.72 to 1.80 Å.", "HSE06 often makes so wide a gap too narrow, by a few tenths of an eV or, in the widest, by over 2 eV, so levels may lie further from one edge or both than is given, and one just inside the true gap may be missed."]}, "run_times": {"this_property": ["Our DFT code, r²SCAN single point, 2 runs (4 atoms): 2 s (200 k-points) and 3 s (722 k-points) on 4 vCPUs (Intel Xeon 6975P-C).", "Our DFT code, r²SCAN single point with band energies, 3 runs (4 atoms): from 5 s (200 k-points, bands at 34 k-points) to 12 s (200 k-points, bands at 105 k-points) on 4 vCPUs, summing to 22 s.", "Our DFT code, HSE06 single point with band energies (4 atoms, 200 k-points, bands at 3 k-points): 14 s on 16 vCPUs (AMD EPYC).", "Our DFT code, r²SCAN DFPT Γ-point phonons, permittivity and Born charges with their ground state (4 atoms, 200 k-points, further k-points of its own for the field's response): 16 s on 4 vCPUs (AMD EPYC).", "pydefect, finite-size charge corrections, 29 runs: 2 to 3 s each on 4 vCPUs (AMD EPYC), summing to 63 s.", "Its runs, timed or not, include those on the perfect crystal, and the semilocal search for the defect's structures."]}}